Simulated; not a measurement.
{"formula": "Nb2MoMn", "space_group": "Pmma", "property": "magnetocrystalline anisotropy and orbital moments", "method": {"name": "r²SCAN with spin–orbit coupling, in the projected form, by second variation, summed by tetrahedra", "program": "dft", "known_error": "On 20 ferromagnetic metals in our tests, given their measured structures and orders, it had the measured easy direction for 16 and the anisotropy constant within a factor of two for 10, but another order can reverse its sign. r²SCAN has no unique form for spins that can tilt. On 60 random magnets with small cells, in the DFT code but with smearing, older PAW data and coarser k-meshes, the spin–orbit part in its multicollinear form, which we trust less, differed from the projected form's by a median of 21%, and had the other sign for 6. In the projected form, second variation came within 10% of self-consistent runs for 56 of the 58 of those that had both."}, "notes": ["The anisotropy is for 0 K, and includes the dipolar energy. We haven't tested the orbital moments against measurements.", "An element's sites are numbered as they come in the structure.", "The remaining notes are on the crystal's structure and ground state.", "r²SCAN can give a metal moments that are too large, or that the real one lacks, and can choose the wrong order."], "structure": {"cell": {"a": 4.44, "b": 3.215, "c": 8.994}, "sites": [["Nb", "2e", 0.25, 0, 0.1233], ["Nb", "2e", 0.25, 0, 0.6249], ["Mo", "2f", 0.25, 0.5, 0.3688], ["Mn", "2f", 0.25, 0.5, 0.8829]], "relaxed_in": "r²SCAN", "starting_structure": "a calculated one from the Alexandria database"}, "values": {"anisotropy_constant_MJ_per_m3": 0.52, "anisotropy_energy_meV_per_magnetic_atom": 0.21, "easy_axis": "c", "hard_axis": "a", "direction_is_clear_of_the_k_point_error": true, "orbital_moments_μB": {"spins along c": {"Nb1": -0.026, "Nb2": -0.008, "Mn": 0.015}, "spins along b": {"Nb1": -0.025, "Nb2": -0.009, "Mn": 0.009}}}, "ground_state": {"method": "r²SCAN", "program": "dft", "energy_above_hull_meV_per_atom": 67, "magnetic_order": "antiferromagnetic"}, "notes_on_the_results": {"notes": ["In the calculated order, spins are parallel out to 7.12 Å, and opposed in all of the Mn–Mn pairs at 7.24 Å and in none at 7.69 Å. The real crystal's pattern can be another.", "Spin–orbit coupling is added to the collinear state by second variation. In r²SCAN the spin moments within atomic spheres are Nb1 ±0.74, Nb2 ±0.24, Mo ±0.14, Mn ±2.58 μB. The magnetic atoms are taken to be those of Mn.", "The easiest direction is c. Spins along b cost 0.207 meV per magnetic atom more, and along a, the hardest, 0.423. The barrier between the first two is K = 0.52 MJ/m³, to within about 0.03 from the k-points and how they are summed.", "In meV per magnetic atom, the energy along b less that along c is made of +0.206 from spin–orbit coupling in second variation with smearing, +0.015 from removing the smearing and −0.014 from the dipolar fields between the atoms (without a sample's shape). Half the change in each element's spin–orbit energy is Nb +0.114, Mo +0.115, Mn −0.010. That splits what two elements cause together equally between them, and would add up to the first part if second order were exact.", "Orbital moments are means over a site's atoms, projected on orthogonalised (Löwdin) atomic orbitals, in second variation, and positive where parallel to the atom's spin.", "The dipolar part is summed over the spin density of the run without spin–orbit coupling. It leaves out each atom's field on itself, taking an atom to be all the points that lie nearest to it. With touching spheres as the atoms, it would be −0.013 meV per magnetic atom, in place of −0.014.", "In its projected form, r²SCAN sees the spin density only along the direction that is being tested, so a tilt of the spins away from that direction has no exchange field.", "The finest k-mesh has 1,344 points. The directions' energies are summed on it by tetrahedra, which have no smearing but converge more slowly with the k-mesh. The density, the spin and orbital moments and the elements' shares have a Gaussian smearing of 0.1 eV. The PAW data and the cutoff, of 528 eV, are the defaults of the DFT code."]}, "run_times": {"this_property": ["r²SCAN single point (16 atoms, 168 k-points, spin-polarised): 38 s on 8 vCPUs (Intel Xeon).", "NumPy and SciPy, dipolar sum over the spin density: 9 s on 8 vCPUs (Intel Xeon).", "r²SCAN single point with force-theorem magnetic anisotropy, continued from the converged state (16 atoms, 168 k-points, 1,344-point k-mesh for the non-self-consistent bands, spin-polarised): 14 min on 8 vCPUs (Intel Xeon).", "Together these used 2.0 vCPU-hours."]}}